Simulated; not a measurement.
{"formula": "Ag3NSeO3", "space_group": "R3c", "property": "lattice thermal conductivity", "of": {"temperature_K": 600}, "method": {"name": "the phonons' Boltzmann equation with three-phonon, four-phonon and isotope scattering, and wave-like tunnelling between branches, on forces from r²SCAN", "program": "The DFT code, phono3py 4.13 and FourPhonon 1.3, with our own scripts for the force constants", "known_error": "In our tests near 300 K, some in PBEsol, crystals that were too anharmonic for this method or had imaginary modes came out at 0.3 to 4 times the measured value."}, "notes": ["Wavevectors q are in the reciprocal axes of the conventional cell.", "The remaining notes are on the crystal's structure and ground state.", "r²SCAN puts Cu's and Ag's filled d levels too high, so such a compound's gap is typically 0.8 to 1.5 eV too narrow, and can close."], "caution": "Some of these results are doubtful; see the notes after them.", "values": {"conductivity_W_per_m_K": null}, "structure": {"cell": {"a": 8.462, "c": 11.555}, "sites": [["Ag", "18b", 0.0609, 0.2614, 0], ["N", "6a", 0, 0, 0.068], ["Se", "6a", 0, 0, 0.2174], ["O", "18b", 0.0733, 0.2086, 0.2726]], "relaxed_in": "r²SCAN", "starting_structure": "a measured one from the Crystallography Open Database"}, "ground_state": {"method": "r²SCAN", "program": "dft", "energy_above_hull_meV_per_atom": 327, "magnetic_order": "none"}, "notes_on_the_results": {"notes": ["The conductivity isn't settled, since at 600 K the calculated widths of its phonons are on average 13.0% of their frequencies, and we trust this perturbation theory only up to 8%. Without four-phonon scattering, whose calculated rates are unsure once they are so high, the mean width would be 5.2%. The fitted force constants give no imaginary phonon.", "The solution itself came to 0.61 W/(m K), as a mean over directions. That and the figures below may be far off, and count as no values. In our tests, crystals that were too anharmonic mostly came out at 0.4 to 0.9 times their measured conductivities, but CuI at 4 times. The force constants were fitted to the forces in 86 randomly displaced supercells, with Born charges found by perturbation theory with r²SCAN.", "By direction, the solution came to 0.62 W/(m K) in the plane of a and b, and 0.59 along c.", "The heat capacity is 2.60 MJ/(m³ K). In displacements as large as classical thermal motion's, the cubic forces are 28% of the harmonic ones. The strongest bonds set that figure, which says little of a loosely held atom. Over all the modes, most of which carry little heat, the phonons' widths are on average 13.0% of their frequencies, and would be 5.2% without four-phonon scattering. Four-phonon collisions make 39% of the scattering of those that carry the heat.", "Half of the heat is carried by phonons below 35 cm⁻¹, and nine tenths below 211, in a spectrum that reaches 793 and whose widest gap runs from 510 to 732. Half is carried by free paths of over 1.2 nm, in modes that hold 2.1% of the heat capacity. Half is carried by phonons that are faster than 1.4 km/s, and half by those that live longer than 1.1 ps. These medians follow whichever modes still carry the heat, so more scattering can raise them.", "By frequency, in steps of 50 cm⁻¹ from zero, the shares of the heat are 56, 21, 5, 5, 7, 1, 0 and 2%, with 3% above 400. By branch, counted from the lowest at each wavevector, the first 6 carry 22, 19, 13, 1, 0 and 1%, and the other 42 together 43%.", "These are the 8 modes with the largest shares of the heat on this mesh of 375 wavevectors, each with its number of equivalent wavevectors, its frequency, speed and lifetime, and their joint share: branch 2 at q = (1/5, 0, 0), ×6, 14 cm⁻¹, 1.7 km/s, 9.2 ps, 6.4%; branch 3 at q = (1/5, 0, 0), ×6, 31 cm⁻¹, 2.9 km/s, 1.9 ps, 3.8%; branch 1 at q = (1/5, 0, 1/5), ×6, 11 cm⁻¹, 1.3 km/s, 11 ps, 3.6%; branch 3 at q = (0, 0, 1/5), ×2, 19 cm⁻¹, 3.2 km/s, 6.6 ps, 3.1%; branch 2 at q = (1/5, 0, 1/5), ×6, 16 cm⁻¹, 1.6 km/s, 6.2 ps, 2.9%; branch 1 at q = (1/5, 1/5, 1/5), ×12, 19 cm⁻¹, 1.7 km/s, 2.7 ps, 2.2%; branch 1 at q = (1/5, 0, 0), ×6, 12 cm⁻¹, 1.5 km/s, 4.2 ps, 2.1%; branch 1 at q = (0, 1/5, 1/5), ×6, 19 cm⁻¹, 1.7 km/s, 3.5 ps, 1.8%. The modes nearest Γ also stand for the longer waves that the mesh misses, so their shares, and those of the lowest frequencies, depend on the mesh. The four-phonon rates are sampled at random, so the lifetime and share of a mode that is scattered mostly that way can be far off.", "It would be 35% higher without four-phonon scattering, the same with one isotope of each element, and the same by relaxation times, which treat every collision as resisting the flow. Tunnelling between modes gives 60% of it, or 0.37 W/(m K), which is left out of the shares of the heat above. Our own correction for the longest sound waves, which phono3py's mesh samples poorly, gives 5% of the conductivity. In grains of 100 nm, whose walls scatter every phonon, it is 0.60 W/(m K), or 98% as much. Of the heat in those grains, tunnelling aside, half is carried below 38 cm⁻¹ and nine tenths below 214, and the lowest three branches carry 52%. With the bulk crystal's tunnelling, the conductivity within such a grain is 0.61 W/(m K) along a, 0.61 along b and 0.58 along c. Tunnelling isn't calculated again for the mean values without four-phonon scattering, with one isotope of each element and in grains, but is held at 0.37 W/(m K).", "By the fitted force constants, the lowest optical mode at Γ is 48 cm⁻¹, moving the atoms mostly perpendicular to c, with 99% of its kinetic energy on Ag; and the lowest mode of the waves that double the cell, at q = (0, 1/2, 1), is 23 cm⁻¹, with 69% of its kinetic energy on Ag, 16% on Se and 10% on O. Under 40 cm⁻¹ the fit can be off by tens of cm⁻¹, and can hide a weak instability.", "At 600 K its phonons are strongly damped. Heat then also shifts their frequencies, which is left out, and can change the value by a third or more.", "A separate calculation of its harmonic spectrum, by frozen waves, found no imaginary mode at its own wavevectors."]}, "run_times": {"this_property": ["Drawing of randomly displaced supercells: 2 s on 4 vCPUs (AMD EPYC).", "r²SCAN single point, 90 runs: from 11 s (48 atoms, 2×2×2 k-mesh) to 65 s (80 atoms, 18 k-points) on 16 vCPUs (AMD EPYC), summing to 33 min.", "r²SCAN DFPT permittivity and Born charges with their ground state (16 atoms, 108 k-points, further k-points of its own for the field's response): 73 s on 16 vCPUs (AMD EPYC).", "phono3py and FourPhonon, phonon Boltzmann transport with three-phonon scattering and randomly sampled four-phonon processes, after a fit of force constants to given forces (16 atoms, 375 three-phonon q-points): 3.5 min on 16 vCPUs (AMD EPYC).", "Together these used 10 vCPU-hours."]}}